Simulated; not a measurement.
{"formula": "GeTe", "space_group": "P3m1", "property": "plasma frequency and Fermi velocity", "method": {"name": "r²SCAN+rVV10", "program": "The DFT code and BoltzTraP2 26.3.1", "known_error": "In our tests on 28 metals, its plasma frequencies missed the measured ones by 13% in the median and were mostly too high, most of all in the magnets Fe and FeSn, at 1.7 and 2.6 times the measured."}, "notes": ["BoltzTraP2 interpolated the bands from 885 irreducible k-points. The sums over the Fermi surface are at 300 K, without spin–orbit coupling. The plasma frequency is Drude's, unscreened. All electrons are taken to have one mean free path λ, which isn't calculated. Correlations that make electrons heavier are left out."], "caution": "Some of these results are doubtful; see the notes after them.", "values": {"plasma_frequency_eV": 1.33, "rms_fermi_velocity_1e5_m_per_s": 4.47, "resistivity_times_mean_free_path_1e-16_ohm_m2": 128, "lowest_plasma_frequency_eV": 1.28, "highest_plasma_frequency_eV": 1.41, "resistivity_times_mean_free_path_along_best_axis_1e-16_ohm_m2": 115, "resistivity_times_mean_free_path_along_worst_axis_1e-16_ohm_m2": 136}, "structure": {"cell": {"a": 3.942, "c": 4.589}, "sites": [["Ge", "1a", 0, 0, 0], ["Te", "1b", "1/3", "2/3", 0.3356]], "relaxed_in": "r²SCAN+rVV10", "starting_structure": "a calculated one from the Alexandria database"}, "ground_state": {"method": "r²SCAN+rVV10", "program": "dft", "energy_above_hull_meV_per_atom": 95, "magnetic_order": "none"}, "notes_on_the_results": {"notes": ["The plasma frequency is 1.28 eV in the ab plane and 1.41 along c, with a root mean square of 1.33. On their own k-mesh, these sums have 0.10 states per eV and atom at the Fermi level.", "The resistivity times λ is 136 × 10⁻¹⁶ Ω m² in the ab plane and 115 along c, with a harmonic mean of 128.", "In this method it has few carriers, whose number rests on a slight overlap of the bands, so these figures are only rough.", "The remaining notes are on the crystal's structure and ground state.", "The crystal lies 95 meV per atom above another structure of this formula, one from Alexandria in space group R-3m.", "Another structure of this formula, one from the Materials Project in space group R3m, lies 70 meV per atom below the crystal."]}, "run_times": {"this_property": ["r²SCAN+rVV10 single point with band energies, 5 runs (2 atoms, 900 k-points): from 9 s (bands at 320 k-points) to 14 s (bands at 394 k-points) on 4 vCPUs (Intel Xeon), summing to 57 s.", "BoltzTraP2, band interpolation and Boltzmann transport, 3 runs (2 atoms, 2 bands): from 4 s (131 irreducible k-points) to 5 s (885 irreducible k-points) on 4 vCPUs (AMD EPYC), summing to 13 s.", "Together these used 4.7 vCPU-minutes."]}}